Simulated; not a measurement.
{"formula": "MgAg2Au3", "space_group": "Cmmm", "property": "relaxed structure and formation energy", "method": {"name": "r²SCAN", "program": "dft", "known_error": "On alloys and other crystals with few anions or none in our tests, it missed measured formation enthalpies by 0.05 eV per atom and volumes by 1.5% on average. Its competing phases and elements may have used any of our builds. Put on one zero, their energies agreed within 0.13 meV per atom in nine of ten, but about one magnetic run in fifty ended in another state."}, "notes": ["A learned potential took the relaxation's first steps, and DFT finished it. No distortion of lower symmetry was looked for, except any that an order of spins or orbitals brings, so the crystal may be unstable against one.", "The values with spin–orbit coupling rest on a further run, with no atom moved. All the others leave it out.", "The hull is built from a list of measured and predicted phases of these elements, in the same method. Most of those were relaxed by a learned potential and then loosely by DFT, which in a few left the potential's cell as it was.", "In our tests the cohesive energies of 22 transition metals missed by 0.4 eV per atom on average, and a compound carries its elements' errors in proportion.", "The states at the Fermi level are averaged over about 0.1 eV.", "A label such as Ag1 counts that element's sites, in the structure's order.", "The formation energy is relative to hcp Mg, fcc Ag and fcc Au."], "values": {"formation_energy_eV_per_atom": -0.259, "energy_above_hull_meV_per_atom": 18, "cohesive_energy_eV_per_atom": 3.21, "band_gap_eV": 0.0, "states_at_fermi_level_per_eV_per_atom": 0.27, "unenhanced_sommerfeld_coefficient_mJ_per_K2_per_mol_of_atoms": 0.62, "density_g_per_cm3": 13.26, "volume_Å3_per_atom": 17.34, "magnetic_order": "none", "formation_energy_with_spin_orbit_eV_per_atom": -0.258, "band_gap_with_spin_orbit_eV": 0.0, "states_at_fermi_level_with_spin_orbit_per_eV_per_atom": 0.27, "dimensions_of_bonding": 3, "is_polar": false, "nearest_neighbours_Å": {"Mg–Au": 2.82, "Ag–Au": 2.85}, "neighbours": {"Mg": "8 Au (4 at 2.82, 2 at 2.83 and 2 at 2.87 Å), 2 Ag at 2.89 Å and 2 Mg at 3.09 Å [cuboctahedron]", "Ag1": "8 Au (4 at 2.85 and 4 at 2.89 Å) and 4 Mg at 2.89 Å [cuboctahedron]", "Ag2": "8 Au (4 at 2.87 and 4 at 2.97 Å) and 4 Ag at 2.97 Å [cuboctahedron]", "Ag3": "8 Au (2 at 2.90, 2 at 2.91 and 4 at 2.94 Å) and 4 Ag (2 at 2.92 and 2 at 2.97 Å) [cuboctahedron]", "Au1": "2 Mg at 2.83 Å, 6 Ag (2 at 2.87, 2 at 2.89 and 2 at 2.90 Å) and 4 Au at 2.98 Å [cuboctahedron]", "Au2": "3 Mg (2 at 2.82 and 1 at 2.87 Å), 5 Ag at 2.85 to 2.97 Å and 4 Au (2 at 2.91 and 2 at 2.98 Å) [cuboctahedron]"}, "lowest_mixture_of_other_formulas": [{"formula": "Ag3Au", "space_group": "Pm-3m", "share_of_atoms": 0.444, "formation_energy_eV_per_atom": -0.059, "structure_is_from": "the Materials Project"}, {"formula": "MgAu3", "space_group": "Cmcm", "share_of_atoms": 0.37, "formation_energy_eV_per_atom": -0.408, "structure_is_from": "the Materials Project"}, {"formula": "Mg2Au3", "space_group": "I4/mmm", "share_of_atoms": 0.185, "formation_energy_eV_per_atom": -0.533, "structure_is_from": "Alexandria"}], "energy_above_that_mixture_meV_per_atom": 18}, "structure": {"cell": {"a": 4.165, "b": 12.551, "c": 7.963}, "sites": [["Mg", "4i", 0, 0.3407, 0], ["Ag", "2a", 0, 0, 0], ["Ag", "2d", 0, 0, 0.5], ["Ag", "4j", 0, 0.3316, 0.5], ["Au", "4l", 0, 0.5, 0.2513], ["Au", "8n", 0, 0.1692, 0.2388]], "relaxed_in": "r²SCAN", "before_relaxation": {"source": "a calculated one from the Alexandria database", "space_group": "Cmmm", "cell": {"a": 4.252, "b": 12.7, "c": 7.959}, "sites": [["Mg", "4i", 0, 0.3412, 0], ["Ag", "2a", 0, 0, 0], ["Ag", "2d", 0, 0, 0.5], ["Ag", "4j", 0, 0.3311, 0.5], ["Au", "4l", 0, 0.5, 0.2516], ["Au", "8n", 0, 0.1695, 0.2375]]}}, "notes_on_the_results": {"notes": ["No lower state came from starting with parallel spins."]}, "run_times": {"relaxation_and_ground_state": ["The learned potential PET-MAD, first guess at the structure, which DFT may not use (12 atoms): 13 s on 4 vCPUs (AMD EPYC).", "r²SCAN single point, 4 runs (12 atoms): from 21 s (144 k-points, light settings) to 40 s (144 k-points, spin-polarised, light settings) on 4 vCPUs (Intel Xeon), summing to 2.1 min.", "r²SCAN single point (12 atoms, 432 k-points): 13 s on 16 vCPUs (Intel Xeon).", "r²SCAN relaxation, 2 runs (12 atoms): 9 s (192 k-points, 6 steps) and 53 s (432 k-points, 5 steps) on 16 vCPUs (Intel Xeon).", "r²SCAN single point with band energies (12 atoms, 240 k-points, bands at 208 k-points): 10 s on 16 vCPUs (AMD EPYC).", "r²SCAN single point with density of states (12 atoms, 96 k-points, 768-point k-mesh for the density of states): 21 s on 16 vCPUs (Intel Xeon).", "r²SCAN+SOC single point with density of states (12 atoms, 96 k-points, 768-point k-mesh for the density of states): 56 s on 16 vCPUs (Intel Xeon).", "Together these used 53 vCPU-minutes."]}}